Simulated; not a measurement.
{"formula": "Na3Tl3CoO8", "space_group": "R-3m", "property": "magnetic ordering temperature, exchange couplings and magnons", "method": {"name": "r²SCAN fit to collinear orders' energies, with a classical Monte Carlo", "program": "The DFT code and UppASD 6.0.2", "known_error": "On insulators in our tests, it came within a quarter of the measured ordering temperature for 8 of 17, and was mostly too high."}, "notes": ["These values belong to the calculated collinear order, which may well not be the real one, and another order would have others.", "The couplings are from the energies of collinear orders, with the relaxed crystal held. 6 runs were made, in cells of up to 30 atoms. The k-meshes have 49 to 64 points.", "The model leaves out anisotropy, which can hold a collinear order against a small gain.", "The Curie–Weiss temperature is much rougher than an ordering temperature, and can have the wrong sign where couplings compete.", "A coupling's neighbours are the number of such pairs that an atom of its first site has, on average.", "With the same couplings, quantum spins S would have mean-field and Curie–Weiss temperatures (S + 1)/S times as large as these classical ones.", "The values leave out spin–orbit coupling.", "The remaining notes are on the crystal's structure and ground state.", "r²SCAN can choose the wrong magnetic order, or give one to a crystal that really has none."], "caution": "Some of these results are doubtful; see the notes after them.", "values": {"curie_temperature_K": null, "mean_field_temperature_K": null, "curie_weiss_temperature_K": 5.1, "model_keeps_the_order": false, "magnon_bandwidth_meV": null, "mean_spins_with_what_they_induce_μB": {"Co": 1.0}, "chief_couplings": [{"pair": "Co–Co", "distance_Å": 6.53, "neighbours": 6, "J_meV": 0.27}, {"pair": "Co–Co", "distance_Å": 6.62, "neighbours": 6, "J_meV": -0.05}, {"pair": "Co–Co", "distance_Å": 9.3, "neighbours": 6, "J_meV": 0.0}]}, "structure": {"cell": {"a": 6.53, "c": 16.323}, "sites": [["Na", "9d", 0.5, 0, 0.5], ["Tl", "9e", 0.5, 0, 0], ["Co", "3a", 0, 0, 0], ["O", "6c", 0, 0, 0.2566], ["O", "18h", 0.1403, 0.8597, 0.065]], "relaxed_in": "r²SCAN", "starting_structure": "a calculated one from the Alexandria database"}, "ground_state": {"method": "r²SCAN", "program": "dft", "energy_above_hull_meV_per_atom": 56, "magnetic_order": "ferromagnetic", "kind_of_order_is_decided_in_this_method": false}, "notes_on_the_results": {"notes": ["They are fitted to E = −Σ J e·e over pairs of unit vectors, so a positive J favours parallel spins. There are 3 couplings, out to 9.3 Å, which take in those of longer bonds. They have as many terms as there are energies, so nothing tests the fit. One of the orders lies 0.28 meV per spin below the calculated order.", "All of one atom's couplings add up to: Co +1.32 meV.", "Cooled in UppASD, the model ends in another collinear order, 0.28 meV per spin below this order. That gain is 29.7% of the cooled state's energy. In that state the Co–Co pairs at 6.62 Å that are parallel in this order have a mean cosine of −1.00, and the Co–Co pairs at 9.30 Å that are parallel in this order have a mean cosine of −1.00.", "In a classical Monte Carlo (UppASD) the cooled state orders at 5.3 K, against 7.3 K in mean field. Since that state isn't the collinear order that was calculated, neither of its temperatures is given as a value.", "The remaining notes are on the crystal's structure and ground state.", "The magnetic order is undecided, since the lowest states are too close to rank with confidence.", "Without a U, the gap in r²SCAN of a compound with moments on an open d shell can be several times too narrow."]}, "run_times": {"this_property": ["r²SCAN single point, 6 runs (30 atoms, spin-polarised): from 9 s (49 k-points) to 29 s (60 k-points) on 16 vCPUs (Intel Xeon), summing to 1.9 min.", "UppASD, classical Heisenberg Monte Carlo temperature scan with the model's ground state (1 spin and 9 couplings per cell, supercells of some thousands of spins): 31 s on 16 vCPUs (AMD EPYC).", "Together these used 38 vCPU-minutes."]}}